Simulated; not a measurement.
{"formula": "PbAm3I8", "space_group": "P3m1", "property": "Bader charges", "method": {"name": "r²SCAN+rVV10, with Bader's analysis of the density", "program": "our DFT code", "known_error": "In our tests on over 100 crystals, our DFT code's and VASP's mean charges of an element differed by 0.01 e in the median, and by about 0.3 e at most, in perchlorates, where our DFT code's match a calculation with all the electrons."}, "notes": ["Sites are numbered by element in the order of the structure's list, and are given only where an element's atoms differ by 0.05 e or more.", "A Bader charge is not an oxidation state: in a salt it's usually smaller, and in an alloy it also counts how the atoms share the space.", "Our own script averages the atoms' charges, and gives any maximum of the density on a bond between two like atoms of a non-metal or metalloid to those atoms.", "The values leave out spin–orbit coupling.", "The remaining notes are on the crystal's structure and ground state.", "Nearly all the compounds of Am from which the hull is built are copies of like elements' compounds, so a missing competing phase is likelier than usual.", "A partly filled 5f shell has several states in r²SCAN, and a calculation can end in one that is up to 0.1 eV per atom above the lowest, with another gap and another ranking of the magnetic orders. In our tests against measurement, r²SCAN bound trivalent americium too weakly, by about 0.8 eV for each Am atom, and tetravalent by 0.4. So it can make americium divalent where it really isn't.", "The ground state's moments on americium are the spins alone, without the orbital moments that spin–orbit coupling brings. In trivalent americium, the usual kind, the orbital moment cancels the spin, so americium may really have no moment.", "r²SCAN puts the filled 5f levels of americium too high and the empty ones too low, so the real gap may be much wider than r²SCAN's, as it was by 1.5 to 2 eV in our tests of three dioxides.", "With spin–orbit coupling a gap in r²SCAN+rVV10 is usually too narrow, so it needn't be nearer the real one than the gap without.", "r²SCAN+rVV10 can choose the wrong magnetic order, or give one to a crystal that really has none."], "caution": "The crystal's structure or ground state is in some doubt; see the notes after the results.", "values": {"mean_charges_e": {"Pb": 1.0, "Am": 1.39, "I": -0.65}, "charges_of_unlike_sites_e": {"I1": -0.69, "I2": -0.69, "I3": -0.69, "I4": -0.5, "I5": -0.5, "I6": -0.69, "I7": -0.69, "I8": -0.69}, "mean_basin_volumes_Å3": {"Pb": 26.8, "Am": 25.1, "I": 50.4}}, "structure": {"cell": {"a": 4.569, "c": 28.189}, "sites": [["Pb", "1a", 0, 0, 0], ["Am", "1a", 0, 0, 0.2498], ["Am", "1b", "1/3", "2/3", 0.5], ["Am", "1b", "1/3", "2/3", 0.7496], ["I", "1a", 0, 0, 0.4344], ["I", "1a", 0, 0, 0.684], ["I", "1b", "1/3", "2/3", 0.1841], ["I", "1b", "1/3", "2/3", 0.9334], ["I", "1c", "2/3", "1/3", 0.0665], ["I", "1c", "2/3", "1/3", 0.3154], ["I", "1c", "2/3", "1/3", 0.5656], ["I", "1c", "2/3", "1/3", 0.8152]], "relaxed_in": "r²SCAN+rVV10", "starting_structure": "a guess, made by putting other elements into another crystal's structure, with its cell estimated from like compounds, by learned potentials and a fit to DFT's volumes"}, "ground_state": {"method": "r²SCAN+rVV10", "program": "our DFT code", "energy_above_hull_meV_per_atom": 10, "magnetic_order": "ferromagnetic", "kind_of_order_is_decided_in_this_method": false}, "notes_on_the_results": {"notes": ["The remaining notes are on the crystal's structure and ground state.", "The magnetic order is undecided, since the lowest states are too close to rank with confidence."]}, "run_times": {"this_property": ["Our DFT code, r²SCAN+rVV10 single point with Bader charges (12 atoms, 128 k-points, spin-polarised): 1.8 min on 16 vCPUs (Intel Xeon)."]}}